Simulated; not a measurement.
{"formula": "SrPdGa2Ge", "space_group": "Imm2", "property": "relaxed structure and formation energy", "method": {"name": "r²SCAN", "program": "dft", "known_error": "On alloys and other crystals with few anions or none in our tests, it missed measured formation enthalpies by 0.05 eV per atom and volumes by 1.5% on average. Its competing phases and elements may have used any of our builds. Put on one zero, their energies agreed within 0.13 meV per atom in nine of ten, but about one magnetic run in fifty ended in another state."}, "notes": ["A learned potential took the relaxation's first steps, and DFT finished it. No distortion of lower symmetry was looked for, except any that an order of spins or orbitals brings, so the crystal may be unstable against one.", "The hull is built from a list of measured and predicted phases of these elements, in the same method. Most of those were relaxed by a learned potential and then loosely by DFT, which in a few left the potential's cell as it was.", "In our tests the cohesive energies of 22 transition metals missed by 0.4 eV per atom on average, and a compound carries its elements' errors in proportion.", "The states at the Fermi level are averaged over about 0.1 eV.", "A label such as Ga1 counts that element's sites, in the structure's order.", "Our list of phases has no other structure of this formula, so none was compared."], "values": {"formation_energy_eV_per_atom": -0.613, "energy_above_hull_meV_per_atom": 31, "cohesive_energy_eV_per_atom": 3.7, "band_gap_eV": 0.0, "states_at_fermi_level_per_eV_per_atom": 0.29, "unenhanced_sommerfeld_coefficient_mJ_per_K2_per_mol_of_atoms": 0.69, "density_g_per_cm3": 6.73, "volume_Å3_per_atom": 20.03, "magnetic_order": "none", "dimensions_of_bonding": 3, "is_polar": true, "nearest_neighbours_Å": {"Pd–Ga": 2.56, "Ga–Ge": 2.57, "Sr–Ge": 3.29}, "neighbours": {"Sr": "4 Ge at 3.29 Å, 8 Ga (4 at 3.31, 2 at 3.42 and 2 at 3.50 Å) and 4 Pd (2 at 3.40 and 2 at 3.52 Å)", "Pd": "6 Ga (2 at 2.56 and 4 at 3.04 Å), 2 Ge at 2.59 Å and 4 Sr (2 at 3.40 and 2 at 3.52 Å) [distorted cuboctahedron]", "Ga1": "2 Pd at 2.56 Å, 1 Ge at 2.58 Å, 2 Ga at 2.58 Å and 4 Sr at 3.31 Å", "Ga2": "2 Ge at 2.57 Å, 2 Ga at 2.58 Å, 4 Pd at 3.04 Å and 4 Sr (2 at 3.42 and 2 at 3.50 Å)", "Ge": "3 Ga (2 at 2.57 and 1 at 2.58 Å), 2 Pd at 2.59 Å and 4 Sr at 3.29 Å"}, "lowest_mixture_of_other_formulas": [{"formula": "SrGaGe", "space_group": "P6_3/mmc", "share_of_atoms": 0.6, "formation_energy_eV_per_atom": -0.636, "structure_is_from": "the Materials Project"}, {"formula": "PdGa", "space_group": "P2_13", "share_of_atoms": 0.4, "formation_energy_eV_per_atom": -0.656, "structure_is_from": "the Materials Project"}], "energy_above_that_mixture_meV_per_atom": 31}, "structure": {"cell": {"a": 4.227, "b": 4.365, "c": 10.854}, "sites": [["Sr", "2a", 0, 0, 0], ["Pd", "2b", 0, 0.5, 0.2546], ["Ga", "2a", 0, 0, 0.621], ["Ga", "2b", 0, 0.5, 0.7481], ["Ge", "2a", 0, 0, 0.3835]], "relaxed_in": "r²SCAN", "before_relaxation": {"source": "a calculated one from the Alexandria database", "space_group": "Imm2", "cell": {"a": 4.273, "b": 4.417, "c": 10.935}, "sites": [["Sr", "2a", 0, 0, 0], ["Pd", "2b", 0, 0.5, 0.2548], ["Ga", "2a", 0, 0, 0.6205], ["Ga", "2b", 0, 0.5, 0.7481], ["Ge", "2a", 0, 0, 0.3834]]}}, "notes_on_the_results": {"notes": ["The formation energy is relative to fcc Sr (ferromagnetic in r²SCAN, unlike the real metal; the moments lower that metal by about 8 meV per Sr atom), fcc Pd (ferromagnetic in r²SCAN, unlike the real metal; the moments lower that metal by about 10 meV per Pd atom), α-Ga and diamond Ge.", "No lower state came from starting with parallel or opposed spins.", "Its electrons could fill whole bands, but these overlap the next by at least 1.98 eV."]}, "run_times": {"relaxation_and_ground_state": ["The learned potential PET-MAD, first guess at the structure, which DFT may not use (5 atoms): 19 s on 4 vCPUs (AMD EPYC).", "r²SCAN single point, 9 runs: from 7 s (5 atoms, 432 k-points, light settings) to 32 s (10 atoms, 160 k-points, spin-polarised, light settings) on 4 vCPUs (Intel Xeon), summing to 2.6 min.", "r²SCAN single point, 3 runs (10 atoms, spin-polarised, light settings): from 7 s (216 k-points) to 12 s (240 k-points) on 16 vCPUs, summing to 30 s.", "r²SCAN relaxation (5 atoms, 432 k-points, 5 steps): 22 s on 4 vCPUs (Intel Xeon).", "r²SCAN relaxation (5 atoms, 864 k-points, 5 steps): 11 s on 16 vCPUs (AMD EPYC).", "r²SCAN single point with band energies (5 atoms, 480 k-points, bands at 331 k-points): 39 s on 4 vCPUs (Intel Xeon).", "Together these used 27 vCPU-minutes."]}}